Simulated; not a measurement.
{"formula": "BaLa2Ta2N6", "space_group": "I4/mmm", "property": "Bader charges", "method": {"name": "r²SCAN, with Bader's analysis of the density", "program": "our DFT code", "known_error": "In our tests on over 100 crystals, our DFT code's and VASP's mean charges of an element differed by 0.01 e in the median, and by about 0.3 e at most, in perchlorates, where our DFT code's match a calculation with all the electrons."}, "notes": ["Sites are numbered by element in the order of the structure's list, and are given only where an element's atoms differ by 0.05 e or more.", "A Bader charge is not an oxidation state: in a salt it's usually smaller, and in an alloy it also counts how the atoms share the space.", "Our own script averages the atoms' charges, and gives any maximum of the density on a bond between two like atoms of a non-metal or metalloid to those atoms.", "Electrons between the atoms, as in an electride, count as an atom's unless the density has a maximum there.", "The values leave out spin–orbit coupling."], "caution": "The crystal's structure or ground state is in some doubt; see the notes after the results.", "values": {"mean_charges_e": {"Ba": 1.44, "La": 1.91, "Ta": 2.41, "N": -1.68}, "charges_of_unlike_sites_e": {"N1": -1.62, "N2": -1.71}, "mean_basin_volumes_Å3": {"Ba": 23.7, "La": 19.5, "Ta": 11.8, "N": 15.2}}, "structure": {"cell": {"a": 4.103, "c": 21.107}, "sites": [["Ba", "2a", 0, 0, 0], ["La", "4e", 0, 0, 0.1812], ["Ta", "4e", 0, 0, 0.3895], ["N", "4e", 0, 0, 0.2997], ["N", "8g", 0, 0.5, 0.0963]], "relaxed_in": "r²SCAN", "starting_structure": "a calculated one, made by putting other elements into a structure from the Materials Project or the Crystallography Open Database and relaxing it with the learned potential PET-OMat"}, "ground_state": {"method": "r²SCAN", "program": "our DFT code", "energy_above_hull_meV_per_atom": 25, "magnetic_order": "none"}, "notes_on_the_results": {"notes": ["The remaining notes are on the crystal's structure and ground state.", "The ground state's bands, in r²SCAN, touch or overlap only slightly, and that functional can close a real gap."]}, "run_times": {"this_property": ["Our DFT code, r²SCAN single point with Bader charges (11 atoms, 576 k-points): 24 s on 4 vCPUs (AMD EPYC)."]}}